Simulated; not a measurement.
{"formula": "Sr2GaSn", "space_group": "P2_1/m", "property": "Mössbauer parameters", "of": {"nucleus": "119Sn"}, "method": {"name": "r²SCAN", "program": "dft", "known_error": "In our tests its isomer shifts missed 27 measured ones by 0.12 mm/s on average, and its splittings were typically a quarter off, and too large for tin(II)."}, "notes": ["The parameters are for atoms at rest. Velocities are for the γ ray of 23.87 keV. The splitting has the sign of eQVzz, for the excited level's tabulated quadrupole moment Q of −132 mb (Stone, IAEA, INDC(NDS)-0833, 2021).", "The isomer shift is against CaSnO₃ or SnO₂, from the density at the nucleus by a straight line that is fitted to the measured shifts of 27 sites. How well it ranks similar crystals hasn't been tested.", "Spin–orbit coupling is left out, which can move the gradients at and beside Sn. In our tests it moved some heavy elements' by next to nothing, and Bi's in Bi₂Se₃ by over half."], "structure": {"cell": {"a": 6.513, "b": 4.482, "c": 9.481, "beta": 107.49}, "sites": [["Sr", "2e", 0.2045, 0.25, 0.4264], ["Sr", "2e", 0.7146, 0.25, 0.9339], ["Ga", "2e", 0.143, 0.25, 0.7862], ["Sn", "2e", 0.6469, 0.25, 0.2836]], "relaxed_in": "r²SCAN", "starting_structure": "a calculated one from the Alexandria database"}, "values": {"sites": {"Sn": {"isomer_shift_mm_per_s": 1.9, "quadrupole_splitting_mm_per_s": -0.49, "Vzz_1e21_V_per_m2": 5.75, "asymmetry": 0.35, "Vzz_axis": "along b"}}}, "ground_state": {"method": "r²SCAN", "program": "dft", "energy_above_hull_meV_per_atom": 38, "magnetic_order": "none"}, "notes_on_the_results": {"notes": ["By Löwdin's projections, Sn's valence shell holds 1.27 s and 3.02 p electrons, of which the p orbital along the axis of Vzz holds 0.89 electrons, and the two across it 1.07 each on average. These counts move charge from anions to cations, so they compare only between sites with like neighbours, and to about 0.03 electron. In our tests an imbalance of under 0.2 electron followed the gradient poorly. In a few test crystals an s electron was worth about +3.6 mm/s of shift, and a p electron −0.4.", "The remaining notes are on the crystal's structure and ground state.", "Another structure of this formula, one built by analogy with a form of Sr₂GaSi, in space group Amm2, lies 6 meV per atom below the crystal."]}, "run_times": {"this_property": ["r²SCAN single point with electric field gradients, 2 runs (8 atoms): 16 s (700 k-points) and 29 s (1,540 k-points) on 16 vCPUs.", "r²SCAN single point (8 atoms, 336 k-points): 8 s on 16 vCPUs (AMD EPYC).", "Together these used 14 vCPU-minutes."]}}